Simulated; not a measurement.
{"formula": "Na2CuV2O4F6·2H2O", "space_group": "P2_1/c", "property": "relaxed structure and formation energy", "method": {"name": "r²SCAN+U (U = 3 eV on Cu and 1 eV on V)", "program": "dft", "known_error": "On oxides, oxysalts and halides of mono- and divalent Cu in our tests, each left out of the fit of its elements' energies, it missed measured formation enthalpies by 0.02 eV per atom on average. Its competing phases and elements may have used any of our builds. Put on one zero, their energies agreed within 0.13 meV per atom in nine of ten, but about one magnetic run in fifty ended in another state."}, "notes": ["The hull is built from a list of measured and predicted phases of these elements, in the same method. Most of those were relaxed by a learned potential and then loosely by DFT, which in a few left the potential's cell as it was.", "The energies of the metals with a U, and of O₂, F₂ and Cl₂, each have a shift that is fitted to measured formation enthalpies.", "In our tests on fluorides of Cr and Co, the method favoured the metal's higher valence by about 0.2 eV per metal atom, which bears on the energy above the hull.", "A label such as O1 counts that element's sites, in the structure's order.", "Our list of phases has no other structure of this formula, so none was compared.", "In our tests on ten oxides and oxychlorides of divalent Cu, the gap in r²SCAN with a U missed measured ones by 0.4 eV on average, and was from 1.0 too narrow to 0.4 too wide.", "r²SCAN+U can choose the wrong magnetic order, or give one to a crystal that really has none."], "caution": "Some of these results are doubtful; see the notes after them.", "structure": {"cell": {"a": 8.124, "b": 5.26, "c": 10.22, "beta": 88.71}, "sites": [["Na", "4e", 0.4495, 0.0433, 0.8362], ["Cu", "2a", 0, 0, 0], ["V", "4e", 0.2887, 0.5489, 0.9948], ["O", "4e", 0.0416, 0.582, 0.692], ["O", "4e", 0.1388, 0.1351, 0.5343], ["O", "4e", 0.2034, 0.6725, 0.4513], ["H", "4e", -0.0124, 0.5688, 0.2568], ["H", "4e", 0.1595, 0.6052, 0.7047], ["F", "4e", 0.3301, 0.072, 0.3254], ["F", "4e", 0.3352, 0.6602, 0.1652], ["F", "4e", 0.4677, 0.2179, 0.5382]], "relaxed_in": "r²SCAN+U (U = 3 eV on Cu and 1 eV on V)", "before_relaxation": {"source": "a calculated one from the Materials Project", "space_group": "P2_1/c", "cell": {"a": 8.315, "b": 5.366, "c": 10.436, "beta": 90.37}, "sites": [["Na", "4e", 0.4509, 0.0504, 0.8374], ["Cu", "2a", 0, 0, 0], ["V", "4e", 0.2887, 0.5486, 0.9957], ["O", "4e", 0.0408, 0.5797, 0.6921], ["O", "4e", 0.1421, 0.1408, 0.5339], ["O", "4e", 0.199, 0.6726, 0.4552], ["H", "4e", 0.0114, 0.5582, 0.2612], ["H", "4e", 0.156, 0.5581, 0.713], ["F", "4e", 0.3205, 0.0643, 0.3236], ["F", "4e", 0.3401, 0.6493, 0.1658], ["F", "4e", 0.4716, 0.2197, 0.5348]]}}, "values": {"formation_energy_eV_per_atom": -2.142, "energy_above_hull_meV_per_atom": 0, "band_gap_eV": 2.51, "gap_is_direct": false, "least_direct_gap_eV": 2.59, "density_g_per_cm3": 3.24, "volume_Å3_per_atom": 10.4, "magnetic_order": "ferromagnetic", "kind_of_order_is_decided_in_this_method": false, "net_moment_μB_per_formula_unit": 1.0, "dimensions_of_bonding": 3, "is_polar": false, "nearest_neighbours_Å": {"O–H": 0.98, "V–O": 1.6, "V–F": 1.87, "Cu–O": 1.94, "Na–F": 2.25}, "neighbours": {"Na": "6 F at 2.25 to 2.48 Å and 1 O at 2.56 Å", "Cu": "6 O (2 at 1.94, 2 at 2.05 and 2 at 2.26 Å) [CuO₆ octahedron, uneven bonds, angles 86 to 94°]", "V": "2 O at 1.60 and 1.69 Å (106° apart) and 4 F at 1.87 to 2.19 Å [VO₂F₄ octahedron, uneven bonds, angles 71 to 106°]", "O1": "2 H at 0.98 Å (105° apart) and 1 Cu at 2.05 Å", "O2": "1 V at 1.60 Å and 1 Cu at 2.26 Å (V–O–Cu 149°)", "O3": "1 V at 1.69 Å, 1 Cu at 1.94 Å (V–O–Cu 134°) and 1 Na at 2.56 Å", "H1": "1 O at 0.98 Å, facing 1 O at 2.00 Å (O–H···O 167°)", "H2": "1 O at 0.98 Å, facing 1 F at 1.92 Å (O–H···F 141°)", "F1 and F2": "1 V at 1.87 to 1.88 Å and 2 Na at 2.25 to 2.48 Å", "F3": "2 V at 2.08 and 2.19 Å and 2 Na at 2.25 and 2.42 Å"}, "shortest_distances_of_other_pairs_Å": {"Na–Na": 3.26, "Na–V": 3.32, "Cu–V": 3.34, "V–V": 3.48, "Na–Cu": 3.99}, "lowest_mixture_of_other_formulas": [{"formula": "NaVO2F2", "space_group": "P2_1", "share_of_atoms": 0.571, "formation_energy_eV_per_atom": -2.71, "structure_is_from": "the Materials Project"}, {"formula": "CuF2·2H2O", "space_group": "C2/m", "share_of_atoms": 0.429, "formation_energy_eV_per_atom": -1.374, "structure_is_from": "the Materials Project"}], "energy_above_that_mixture_meV_per_atom": -5}, "notes_on_the_results": {"notes": ["DFT reaches this structure both by itself and after a learned potential has taken the relaxation's first steps. No distortion of lower symmetry was looked for, except any that an order of spins or orbitals brings, so the crystal may be unstable against one.", "The lowest orders that were compared lie within 1 meV per magnetic atom of each other, so in this method the crystal would order only below about 10 K, if at all, unless other pairs of spins couple more strongly.", "Through its 1 O and 6 F, Na shares edges with 3 Na and 3 V, and corners with 1 Cu and 3 V. Through its 6 O, Cu shares corners with 2 Na and 4 V. Through its 2 O and 4 F, V shares edges with 3 Na and 1 V, and corners with 3 Na and 2 Cu.", "The formation energy is relative to bcc Na, Cu's fitted energy, V's fitted energy, O₂'s fitted energy, H₂ molecules and F₂'s fitted energy.", "The relaxed crystal is itself among the listed phases, one from the Materials Project, and the Materials Project or the COD lists a sample in its space group.", "The magnetic order is undecided, since the lowest states are too close to rank with confidence.", "Occupations of the d shells' natural orbitals, out of 1 for each spin, with U = 3 eV on Cu and 1 eV on V: Cu, majority 1.00, 0.99 × 3, 0.98 and minority 1.00, 0.99 × 2, 0.98, 0.28; V, 0.39, 0.34, 0.30, 0.29, 0.25 in both spins.", "The electrons with a U may settle in several states, and this is the lowest that a search found in this cell.", "The band gap is indirect, from the zone-boundary point k = (0.5, 0.5, 0.5) to the zone-boundary point k = (0.5, 0, 0). Both edges of the gap belong to the minority spin. The least direct gap within one spin lies at the zone-boundary point k = (0.5, 0.5, 0.5). Here k is in the reciprocal axes of the conventional cell."]}, "run_times": {"relaxation_and_ground_state": ["The learned potential PET-OMat, first guess at the structure, which DFT may not use (42 atoms): 21 s on 4 vCPUs (AMD EPYC).", "r²SCAN+U single point, 20 runs (spin-polarised): from 11 s (42 atoms, 24 k-points, light settings) to 2.0 min (84 atoms, 48 k-points) on 16 vCPUs (AMD EPYC), summing to 12 min.", "r²SCAN+U single point, 3 runs (42 atoms, light settings): from 20 s (24 k-points) to 28 s (12 k-points, spin-polarised) on 4 vCPUs (AMD EPYC), summing to 72 s.", "r²SCAN+U search for the lowest filling of the orbitals, 3 runs (42 atoms, 8 k-points, spin-polarised, light settings): 51 to 95 s each on 4 vCPUs (AMD EPYC), summing to 3.9 min.", "r²SCAN+U relaxation, 3 runs (42 atoms, spin-polarised): from 20 s (12 k-points, 7 steps) to 47 s (24 k-points, 11 steps) on 16 vCPUs (AMD EPYC), summing to 1.7 min.", "r²SCAN+U single point with band energies, 3 runs (42 atoms, 96 k-points, spin-polarised): from 44 s (bands at 36 k-points) to 57 s (bands at 72 k-points) on 16 vCPUs (AMD EPYC), summing to 2.4 min.", "Together these used 4.6 vCPU-hours."]}}